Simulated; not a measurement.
{"formula": "CaYIO6", "space_group": "P-31c", "property": "relaxed structure and formation energy", "method": {"name": "r²SCAN", "program": "our DFT code", "known_error": "On oxides and halides in our tests, it missed measured formation enthalpies by 0.07 eV per atom and volumes by 1% on average. Its competing phases and elements may have used any of our builds. Put on one zero, their energies agreed within 0.13 meV per atom in nine of ten, but about one magnetic run in fifty ended in another state."}, "notes": ["A learned potential took the relaxation's first steps, and DFT finished it. No distortion of lower symmetry was looked for, except any that an order of spins or orbitals brings, so the crystal may be unstable against one.", "The values with spin–orbit coupling rest on a further run, with no atom moved. All the others leave it out. In our tests on six compounds, our DFT code and VASP differed by 0.01 eV per atom on average in the coupling's effect on the formation energy.", "The hull is built from a list of measured and predicted phases of these elements, in the same method. Most of those were relaxed by a learned potential and then loosely by DFT, which in a few left the potential's cell as it was.", "In our tests the cohesive energies of 22 transition metals missed by 0.4 eV per atom on average, and a compound carries its elements' errors in proportion.", "Our list of phases has no other structure of this formula, so none was compared.", "The gap in r²SCAN is typically 20 to 30% too narrow, by our tests."], "values": {"formation_energy_eV_per_atom": -2.064, "energy_above_hull_meV_per_atom": 41, "cohesive_energy_eV_per_atom": 4.79, "band_gap_eV": 3.48, "gap_is_direct": false, "least_direct_gap_eV": 3.51, "density_g_per_cm3": 4.63, "volume_Å3_per_atom": 14.04, "magnetic_order": "none", "formation_energy_with_spin_orbit_eV_per_atom": -2.054, "band_gap_with_spin_orbit_eV": 3.49, "least_direct_gap_with_spin_orbit_eV": 3.52, "dimensions_of_bonding": 3, "is_polar": false, "nearest_neighbours_Å": {"I–O": 1.88, "Y–O": 2.27, "Ca–O": 2.41}, "neighbours": {"Ca": "6 O at 2.41 Å [CaO₆ octahedron, angles 86 to 94°]", "Y": "6 O at 2.27 Å [YO₆ octahedron, angles 70 to 100°]", "I": "6 O at 1.88 Å [IO₆ octahedron]", "O": "1 I at 1.88 Å, 1 Y at 2.27 Å and 1 Ca at 2.41 Å"}, "shortest_distances_of_other_pairs_Å": {"Ca–Y": 3.98}, "lowest_mixture_of_other_formulas": [{"formula": "Y3IO8", "space_group": "P2_1/c", "share_of_atoms": 0.444, "formation_energy_eV_per_atom": -2.652, "structure_is_by_analogy": true}, {"formula": "Ca5I2O12", "space_group": "P2_1/c", "share_of_atoms": 0.352, "formation_energy_eV_per_atom": -2.1, "structure_is_by_analogy": true}, {"formula": "Ca(IO3)2", "space_group": "P2_1/c", "share_of_atoms": 0.167, "formation_energy_eV_per_atom": -1.118, "structure_is_from": "the Materials Project"}, {"formula": "O2", "space_group": "C2/m", "share_of_atoms": 0.037, "formation_energy_eV_per_atom": -0.028, "structure_is_from": "the Materials Project"}], "energy_above_that_mixture_meV_per_atom": 41}, "structure": {"cell": {"a": 5.562, "c": 9.432}, "sites": [["Ca", "2b", 0, 0, 0], ["Y", "2c", "1/3", "2/3", 0.25], ["I", "2d", "2/3", "1/3", 0.25], ["O", "12i", 0.0512, 0.3887, 0.6377]], "relaxed_in": "r²SCAN", "before_relaxation": {"source": "a calculated one from the Alexandria database", "space_group": "P-31c", "cell": {"a": 5.614, "c": 9.597}, "sites": [["Ca", "2b", 0, 0, 0], ["Y", "2c", "1/3", "2/3", 0.25], ["I", "2d", "2/3", "1/3", 0.25], ["O", "12i", 0.0499, 0.3882, 0.6381]]}}, "notes_on_the_results": {"notes": ["Through its 6 O, Ca shares corners with 6 Y and 6 I. Through its 6 O, Y shares edges with 3 I, and corners with 6 Ca. Through its 6 O, I shares edges with 3 Y, and corners with 6 Ca.", "The formation energy is relative to fcc Ca, hcp Y (ferromagnetic in r²SCAN, unlike the real metal; the moments lower that metal by about 40 meV per Y atom), solid I₂ and O₂ molecules.", "The relaxed crystal is itself among the listed phases, one from Alexandria.", "No moments survive from a start with parallel spins.", "The band gap is indirect, from a point near k = (0.49, −0.25, 0.36) to Γ. The least direct gap lies at Γ. Here k is in the reciprocal axes of the conventional cell."]}, "run_times": {"relaxation_and_ground_state": ["The learned potential PET-MAD, first guess at the structure, which DFT may not use (18 atoms): 13 s on 4 vCPUs (AMD EPYC).", "Our DFT code, r²SCAN single point, 3 runs (18 atoms): from 5 s (24 k-points) to 12 s (196 k-points) on 4 vCPUs (AMD EPYC), summing to 25 s.", "Our DFT code, r²SCAN relaxation (18 atoms, 48 k-points, 6 steps): 9 s on 4 vCPUs (AMD EPYC).", "Our DFT code, r²SCAN single point with band energies, 2 runs (18 atoms, 48 k-points): 8 s (bands at 16 k-points) and 13 s (bands at 52 k-points) on 4 vCPUs (AMD EPYC).", "Our DFT code, r²SCAN+SOC single point with band energies (18 atoms, 24 k-points, bands at 10 k-points): 45 s on 4 vCPUs (Intel Xeon Platinum 8488C).", "Together these used 7.5 vCPU-minutes."]}}